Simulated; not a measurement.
{"formula": "V6AuGa", "space_group": "C2/m", "property": "relaxed structure and formation energy", "method": {"name": "r²SCAN", "program": "our DFT code", "known_error": "On magnetic metals in our tests, it missed measured formation enthalpies by 0.08 eV per atom and volumes by 2% on average. Its competing phases and elements may have used any of our builds. Put on one zero, their energies agreed within 0.13 meV per atom in nine of ten, but about one magnetic run in fifty ended in another state."}, "notes": ["A learned potential took the relaxation's first steps, and DFT finished it. No distortion of lower symmetry was looked for, except any that an order of spins or orbitals brings, so the crystal may be unstable against one.", "The values with spin–orbit coupling rest on a further run, with no atom moved and the spins started along c. All the others leave it out. In our tests on six compounds, our DFT code and VASP differed by 0.01 eV per atom on average in the coupling's effect on the formation energy.", "The hull is built from a list of measured and predicted phases of these elements, in the same method. Most of those were relaxed by a learned potential and then loosely by DFT, which in a few left the potential's cell as it was.", "In our tests the cohesive energies of 22 transition metals missed by 0.4 eV per atom on average, and a compound carries its elements' errors in proportion.", "The states at the Fermi level are averaged over about 0.1 eV.", "A label such as V1 counts that element's sites, in the structure's order.", "The formation energy is relative to bcc V, fcc Au and α-Ga.", "r²SCAN can give a metal moments that are too large, or that the real one lacks, and can choose the wrong order."], "caution": "Some of these results are doubtful; see the notes after them.", "values": {"formation_energy_eV_per_atom": -0.097, "energy_above_hull_meV_per_atom": 102, "cohesive_energy_eV_per_atom": 4.38, "band_gap_eV": 0.0, "states_at_fermi_level_per_eV_per_atom": 0.76, "unenhanced_sommerfeld_coefficient_mJ_per_K2_per_mol_of_atoms": 1.8, "density_g_per_cm3": 8.47, "volume_Å3_per_atom": 14.02, "magnetic_order": "ferrimagnetic", "kind_of_order_is_decided_in_this_method": false, "net_moment_μB_per_formula_unit": 0.57, "formation_energy_with_spin_orbit_eV_per_atom": -0.113, "band_gap_with_spin_orbit_eV": 0.0, "states_at_fermi_level_with_spin_orbit_per_eV_per_atom": 0.77, "dimensions_of_bonding": 3, "is_polar": false, "nearest_neighbours_Å": {"V–V": 2.47, "Au–Ga": 2.54}, "neighbours": {"V1": "10 V (2 at 2.54, 4 at 2.68 and 4 at 3.05 Å), 2 Au at 2.65 Å and 2 Ga at 3.05 Å", "V2": "10 V (2 at 2.54, 4 at 2.66 and 4 at 3.01 Å), 2 Ga at 2.65 Å and 2 Au at 3.05 Å", "V3": "10 V (6 at 2.47 to 2.68 and 4 at 3.00 to 3.11 Å), 2 Ga at 2.65 and 3.02 Å and 2 Au at 2.69 and 3.04 Å", "Au": "2 Ga at 2.54 Å and 12 V (6 at 2.65 to 2.69 and 6 at 3.04 to 3.05 Å)", "Ga": "2 Au at 2.54 Å and 12 V (6 at 2.65, 4 at 3.02 and 2 at 3.05 Å)"}, "lowest_mixture_of_other_formulas": [{"formula": "V3Au", "space_group": "Pm-3n", "share_of_atoms": 0.5, "formation_energy_eV_per_atom": -0.121, "structure_is_from": "the Materials Project"}, {"formula": "V3Ga", "space_group": "Fm-3m", "share_of_atoms": 0.5, "formation_energy_eV_per_atom": -0.278, "structure_is_from": "our own calculations"}], "energy_above_that_mixture_meV_per_atom": 102}, "structure": {"cell": {"a": 5.307, "b": 8.751, "c": 5.078, "beta": 107.97}, "sites": [["V", "2a", 0, 0, 0], ["V", "2c", 0, 0, 0.5], ["V", "8j", 0.2484, 0.2506, 0.7428], ["Au", "2b", 0, 0.5, 0], ["Ga", "2d", 0, 0.5, 0.5]], "relaxed_in": "r²SCAN", "before_relaxation": {"source": "a calculated one from the Alexandria database", "space_group": "C2/m", "cell": {"a": 5.321, "b": 8.73, "c": 5.097, "beta": 108.81}, "sites": [["V", "2a", 0, 0, 0], ["V", "2c", 0, 0, 0.5], ["V", "8j", 0.2468, 0.2521, 0.743], ["Au", "2b", 0, 0.5, 0], ["Ga", "2d", 0, 0.5, 0.5]]}}, "notes_on_the_results": {"notes": ["Another structure of this formula, one from OQMD in space group Pm-3, lies 86 meV per atom below the crystal. That structure has a formation energy of −0.183 eV per atom and 14.2 Å³ per atom, and is listed with 8 atoms in its primitive cell. On its own mesh of k-points, that structure's gap is zero in r²SCAN.", "The magnetic order is undecided, since the lowest states are too close to rank with confidence.", "In its magnetic order, a distortion shifts atoms by up to 0.02 Å, which is averaged out in the structure that is given."]}, "run_times": {"relaxation_and_ground_state": ["The learned potential PET-OMat, first guess at the structure, which DFT may not use (8 atoms): 6 s on 4 vCPUs (AMD EPYC).", "Our DFT code, r²SCAN single point (8 atoms, 100 k-points, spin-polarised): 50 s on 4 vCPUs (Intel Xeon).", "Our DFT code, r²SCAN single point, 2 runs (8 atoms, 432 k-points, spin-polarised, light settings): 50 s to 8.8 min each on 16 vCPUs (Intel Xeon).", "Our DFT code, r²SCAN relaxation, 4 runs (spin-polarised): from 14 s (8 atoms, 392 k-points, 6 steps) to 28 s (8 atoms, 768 k-points, 4 steps) on 16 vCPUs, summing to 91 s.", "Our DFT code, r²SCAN single point (8 atoms, 432 k-points, light settings): 12 s on 4 vCPUs (Intel Xeon).", "Our DFT code, r²SCAN single point, 22 runs (spin-polarised): from 6 s (8 atoms, 8×8×8 k-mesh, light settings) to 84 s (16 atoms, 256 k-points, light settings) on 16 vCPUs, summing to 9.6 min.", "Our DFT code, r²SCAN single point with band energies (8 atoms, 768 k-points, bands at 528 k-points, spin-polarised): 78 s on 16 vCPUs (Intel Xeon).", "Our DFT code, r²SCAN single point with density of states (8 atoms, 180 k-points, 1,440-point k-mesh for the density of states, spin-polarised): 35 s on 16 vCPUs (Intel Xeon).", "Our DFT code, r²SCAN+SOC single point with density of states (8 atoms, 180 k-points, 1,440-point k-mesh for the density of states): 3.1 min on 16 vCPUs (Intel Xeon).", "Together these used 6.9 vCPU-hours."]}}